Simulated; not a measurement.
{"formula": "C12H12Br2CdN2", "space_group": "C2/c", "property": "refractive index and optical absorption", "method": {"name": "r²SCAN+rVV10 by independent particles, moved to HSE06's gap, without excitons, local fields, phonons or spin–orbit coupling", "program": "dft", "known_error": "In our tests on 54 crystals with direct gaps over 1.2 eV, it missed the refractive index measured below the gap by 3% on average, while Abbe numbers were about a quarter too high, and absorption near the edge was often only half the measured."}, "notes": ["Local fields would lower the index and the absorption most for light polarised perpendicular to its chains.", "The onsets share the error of HSE06's gap. In our tests on 150 semiconductors to which it gave 1 to 4 eV, HSE06 missed the measured gap by 0.3 eV on average, and was up to about 1 eV too narrow in ionic ones.", "Coordinates of k are in the reciprocal axes of the conventional cell.", "The remaining notes are on the crystal's structure and ground state.", "The gap in r²SCAN+rVV10 is typically 20 to 30% too narrow, by our tests."], "structure": {"cell": {"a": 19.199, "b": 9.57, "c": 7.3, "beta": 103.14}, "sites": [["N", "8f", 0.0632, 0.2157, 0.38], ["H", "8f", 0.0484, 0.1334, 0.837], ["H", "8f", 0.146, 0.3256, 0.5443], ["H", "8f", 0.1647, 0.1219, 0.0545], ["H", "8f", 0.2404, 0.0733, 0.8323], ["H", "8f", 0.2425, 0.2755, 0.2885], ["H", "8f", 0.2196, 0.4428, 0.3594], ["Cd", "4e", 0, 0.4162, 0.25], ["C", "8f", 0.0349, 0.0916, 0.3183], ["C", "8f", 0.0709, 0.032, 0.882], ["C", "8f", 0.1271, 0.2214, 0.4991], ["C", "8f", 0.1371, 0.0253, 0.0051], ["C", "8f", 0.1678, 0.1038, 0.5645], ["C", "8f", 0.24, 0.1159, 0.6932], ["Br", "8f", 0.0876, 0.4041, 0.9765]], "relaxed_in": "r²SCAN+rVV10", "starting_structure": "a measured one from the Crystallography Open Database"}, "values": {"refractive_index_at_long_wavelengths": 1.86, "electronic_permittivity": 3.44, "refractive_index_at_589_nm": 1.93, "refractive_index_at_589_nm_by_polarisation": {"at 27° from c": 1.67, "along b": 1.91, "at 40° from a": 2.16}, "birefringence_at_long_wavelengths": 0.399, "birefringence_at_589_nm": 0.488, "abbe_number": 15, "onset_of_direct_absorption_at_1_per_μm_eV": 3.53, "onset_above_band_gap_eV": 0.08, "onset_of_direct_absorption_at_10_per_μm_eV": 3.94, "direct_absorption_at_589_nm_per_μm": 0, "efficiency_of_an_ideal_solar_cell_0.5_μm_thick_by_direct_absorption_percent": 0.9}, "ground_state": {"method": "r²SCAN+rVV10", "program": "dft", "energy_above_hull_meV_per_atom": 150, "magnetic_order": "none"}, "notes_on_the_results": {"notes": ["Every transition is moved up by 0.66 eV, which makes the least direct gap 3.46 eV, as in HSE06. That is also its band gap.", "The transition across r²SCAN+rVV10's least direct gap, at the zone-boundary point k = (1, 0, 0), is forbidden or nearly so: its Kane energy 2|p|²/m is under 0.01 eV. The first transition at that point whose mean Kane energy is 1 eV or more lies 0.53 eV higher.", "Some polarisation reaches 1 per μm at 3.51 eV, and at 3.73 eV all of them do, a spread of 0.22 eV. The first polarisation lies at 5° from c and the last along b, 90° apart. In between, the strongest absorption falls back to 1.2 per μm, at 3.69 eV.", "Up to 10 eV, the mean ε₂, smoothed, has peaks of 6.8 at 4.1 eV, 1.7 at 4.9 eV, 3.6 at 5.9 eV and 3.0 at 7.9 eV."]}, "run_times": {"this_property": ["HSE06 single point with band energies (58 atoms, 16 k-points, bands at 3 k-points): 29 s on 32 vCPUs (AMD EPYC).", "r²SCAN+rVV10 single point with independent-particle optics, 2 runs (58 atoms, 32 k-points): 33 s (1 k-point for the optics, 84 empty bands) and 6.5 min (151 empty bands) on 16 vCPUs (AMD EPYC).", "Together these used 2.1 vCPU-hours."]}}